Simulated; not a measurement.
{"subject": "Diffusion of one Ag adatom on monolayer 1T-HfSe₂", "series": ["Adatoms on monolayer 1T-HfSe₂, in which the adatom changes", "Ag adatoms on free-standing monolayers, in which the monolayer changes"], "substrate": "The cell has Hf₁₆Se₃₂ and one adatom, in 15.02 × 15.02 Å at 60°, and is 18.6 Å high. The sheet is free-standing, with no atom held, and its unstrained r²SCAN+rVV10 lattice constant is 3.755 Å. The clean slab was relaxed in each semilocal method, also from one random shake, which found nothing lower by over 0.02 eV.", "method": {"r²SCAN+rVV10": "Plane-wave PAW in the DFT code, with a cutoff of 450 eV (the middle of a smooth one), 2 × 2 k-points centred on Γ, Gaussian smearing of 0.01 eV extrapolated to zero, and a dipole correction. Spin is collinear, with a free moment. Each site and saddle is converged to 0.03 eV/Å on DFT's own forces, and each saddle's DFT curvature along its path is negative or nearly zero, unless a doubt says otherwise. Forces had an SCF tolerance of 1e-6 eV an atom, which is looser than the default. Each energy had the default, and the program's search for lower electronic states.", "rev-vdW-DF2": "Converged in the same way at its own lattice constant (-0.1%), with a cutoff of 420 eV. Its points began at r²SCAN+rVV10's, and it had no search of its own for other sites or paths.", "PBEsol": "Converged in the same way at its own lattice constant (-1.2%), with a cutoff of 420 eV. Its points began at r²SCAN+rVV10's, and it had no search of its own for other sites or paths.", "HSE06+D3(BJ)": "Single points on r²SCAN+rVV10's structures, at 420 eV, with the search for lower electronic states. D3 has its published weights, under which its coefficients can jump along a path, so the barriers are HSE06's without it. Only each route's highest saddle was repeated.", "search": "The learned potential PET-MAD-S v1.6.0, corrected to this case's 12 r²SCAN+rVV10 points, proposed the structures. From 8 unlike places it found 2 sites and traced 2 paths between sites. Exchange with the surface's atoms isn't covered. Every energy here is DFT's, but which sites a saddle joins, and the stability of each point in other directions, rest on that corrected potential.", "left_out": "The energies have no zero-point or thermal part, and no spin–orbit coupling. The cell is neutral, and the surface has no defects but those named."}, "known_errors": ["Against 87 measured barriers on flat faces, mostly of metals, r²SCAN+rVV10's median error is 26% (0.08 eV), more often too high than too low, which misses our mark of 20%. Between cases that share an adatom or a substrate and differ by over 0.1 eV, it has the right order in 169 of 186 pairs, with a mean error of 47% of the mean difference. The measurements have errors too, and those of different laboratories sometimes differ severalfold. Only 9 of them aren't on metals (Ge(001), Si(001), TiO2(110), graphene), and there the median error is 31% (0.09 eV), or 26% in PBEsol.", "Against 26 measured adsorption energies of metal atoms, nearly all on metals, r²SCAN+rVV10's median error is 26% (0.53 eV; always guessing the measured median gives 15%), and it binds too strongly in 21. That misses our mark of 10%.", "A harder search from other starts, begun on another potential, was made for 10 random cases of this sort. It changed 1 of 8 barriers by over 0.03 eV (+0.03 eV), and 1 more had a value in only one of the searches. Rearranged structures are only met by chance, and it met one over 0.1 eV below the usual search's lowest in none of those cases. In one its lowest site was 0.4 eV (15%) higher.", "In 5 random cases on sheets, a wider cell changed barriers by a mean of 0.01 eV (2% of their mean size) and at most 0.02 eV, and adsorption energies by a mean of 0.03 eV (1% of their mean size) and at most 0.08 eV. In 1 case the larger cell gave no barrier."], "meanings": "An adsorption energy is from the clean slab and the free atom, and is negative where the atom binds. A barrier for hopping is the highest saddle on the lowest route that was found from the adatom's lowest site to a copy of it, less that site's energy. A structure counts as rearranged, and not as a site, if an atom of the slab has left its place, or if the adatom lies over 2 Å below where it would touch the slab from above (by covalent radii).", "doubts": ["Some of these results are doubtful; see the notes after them."], "energies_eV": {"barrier for hopping, in the easiest direction": {"r²SCAN+rVV10": 0.216, "rev-vdW-DF2": 0.213, "PBEsol": 0.256, "HSE06": 0.189}, "adsorption energy": {"r²SCAN+rVV10": -1.526, "rev-vdW-DF2": -1.354, "PBEsol": -1.749, "HSE06+D3(BJ)": -1.493}}, "agreement_between_methods": ["The barrier for hopping spans 0.067 eV among these 4 methods, or 31% of their mean size.", "The adsorption energy spans 0.395 eV among these 4 methods, or 26% of their mean size.", "They agree on the sign of each energy that more than one of them gives."], "rates_per_second": {"about": "At 25, 100, 250 and 400 °C, for crossing one copy of that saddle from the site that its barrier counts from, by transition-state theory with no tunnelling or recrossing. Every method takes r²SCAN+rVV10's prefactors, which treat the adatom alone, on a held slab, as a quantum harmonic oscillator. The prefactors haven't been checked against measurements, and an error of 0.1 eV in a barrier changes a rate 49-fold at 25 °C and 5.6-fold at 400 °C.", "hopping, in the easiest direction": {"prefactor": "1.6e12, 1.6e12, 1.6e12, 1.6e12 (from vibrations of 2.4, 2.4 and 3.0 THz at the site, and 2.9 and 3.5 THz across the saddle)", "r²SCAN+rVV10": "3.7e8, 2.0e9, 1.4e10, 4.0e10", "rev-vdW-DF2": "4.1e8, 2.2e9, 1.5e10, 4.2e10", "PBEsol": "7.7e7, 5.7e8, 5.6e9, 2.0e10", "HSE06": "1.0e9, 4.6e9, 2.5e10, 6.3e10", "fastest_over_slowest": "14, 8, 4.4, 3.2"}}, "routes_in_r²SCAN+rVV10": {"barrier for hopping, in the easiest direction": "Routes of this height span the whole plane. On the corrected potential one of them has 2 moves, of 2.2 and 2.2 Å, and advances by (-1.9, -3.2) Å."}, "sites_and_saddles_in_r²SCAN+rVV10": {"lowest site": {"place": "the site above Hf", "nearest_neighbours_A": "3 Se at 2.64, 1 Hf at 3.04", "height_over_the_clean_slab's_outermost_atom_A": 1.41, "most_displaced_atom_of_the_slab": "Hf, by 0.07 Å", "adatom's_Bader_charge_e": 0.43, "adatom's_Hirshfeld_moment_muB": 0.0, "cell's_moment_muB": 0.5, "atoms_around_the_adatom_A": "Ag 0.00 0.00 0.00; Se 1.93 1.12 -1.40; Se 0.00 -2.24 -1.40; Se -1.94 1.12 -1.40; Hf 0.00 0.00 -3.04; Se 3.75 -2.17 -1.40; Se 0.00 4.33 -1.40; Se -3.75 -2.17 -1.40"}, "saddle of the hop": {"energy_over_the_lowest_site_eV": 0.216, "place": "0.9 Å from the site above a chalcogen of the lower plane", "nearest_neighbours_A": "2 Se at 2.53, 1 Hf at 3.36", "height_over_the_clean_slab's_outermost_atom_A": 1.54, "most_displaced_atom_of_the_slab": "Se, by 0.12 Å", "adatom's_Bader_charge_e": 0.47, "adatom's_Hirshfeld_moment_muB": 0.0, "cell's_moment_muB": 0.5, "adatom's_rough_share_of_the_motion_along_the_path": 0.96, "atoms_around_the_adatom_A": "Ag 0.00 0.00 0.00; Se 1.99 -0.16 -1.55; Se -1.99 -0.16 -1.55; Hf 0.00 -1.27 -3.11; Se 0.00 3.04 -1.53; Se 0.00 -3.40 -1.51"}, "other site 1": {"energy_over_the_lowest_site_eV": 0.073, "place": "the site above a chalcogen of the lower plane", "nearest_neighbours_A": "3 Se at 2.58, 1 Hf at 3.52, 2 Hf at 3.53", "height_over_the_clean_slab's_outermost_atom_A": 1.24, "most_displaced_atom_of_the_slab": "Se, by 0.13 Å", "adatom's_Bader_charge_e": 0.44, "adatom's_Hirshfeld_moment_muB": 0.0, "cell's_moment_muB": 0.5, "atoms_around_the_adatom_A": "Ag 0.00 0.00 0.00; Se 1.98 -1.15 -1.19; Se 0.00 2.29 -1.19; Se -1.99 -1.15 -1.19; Hf 1.91 1.10 -2.75; Hf 0.00 -2.20 -2.75; Hf -1.91 1.10 -2.75"}}, "clean_surface": {"band_edges_on_a_Γ_centred_3x3_mesh_from_the_vacuum_eV": {"r²SCAN+rVV10": [-5.9, -4.94], "HSE06+D3(BJ)": [-6.1, -4.78]}, "the_same_at_the_k_points_of_the_adatom's_runs,_which_can_miss_the_edges": {"r²SCAN+rVV10": [-5.9, -4.95], "HSE06+D3(BJ)": [-6.1, -4.78]}}, "free_atom": {"moment_muB": {"r²SCAN+rVV10": 1.0, "rev-vdW-DF2": 1.0, "PBEsol": 1.0, "HSE06+D3(BJ)": 1.0}}, "notes_on_the_results": {"doubts": ["In r²SCAN+rVV10 the lowest site, saddle of the hop and other site 1 have partly filled or nearly touching levels, so the energy and moment there may depend on the cell and the k-mesh, and no polaron was sought.", "For the lowest site and saddle of the hop, the program warned in HSE06+D3(BJ) of excitonic instability.", "For the lowest site and saddle of the hop, the program warned in HSE06+D3(BJ) that the state's uneven filling of the k-points may be an artefact of exact exchange.", "In HSE06+D3(BJ) the lowest site and saddle of the hop have partly filled or nearly touching levels, so the energy and moment there may depend on the cell and the k-mesh, and no polaron was sought."]}, "run_times": ["r²SCAN+rVV10 scan of a sheet's lattice constant in the DFT code (3 atoms): 20 s on 8 vCPUs (AMD EPYC).", "r²SCAN+rVV10 relaxation of a clean slab (48 atoms): 264 s on 16 vCPUs (AMD EPYC).", "search for sites and paths on the learned potential PET-MAD-S v1.6.0 (49 atoms): 42 s on 8 vCPUs (Intel Xeon).", "r²SCAN+rVV10 single points that steer the search in the DFT code, 3 runs (49 atoms): 13 to 14 s each on one H100.", "search for sites and paths on the learned potential PET-MAD-S v1.6.0, corrected to the DFT points so far, 2 runs (49 atoms): 80 to 95 s each on 8 vCPUs (Intel Xeon).", "r²SCAN+rVV10 points that settle a minimum, and its search for lower states, in the DFT code, 2 runs (49 atoms): 28 to 37 s each on one H100.", "r²SCAN+rVV10 points that settle a saddle, and its search for lower states, in the DFT code (49 atoms): 47 s on one H100.", "r²SCAN+rVV10 single point of a clean slab, with the search for lower states, in the DFT code (48 atoms): 236 s on 16 vCPUs (AMD EPYC).", "r²SCAN+rVV10 states of a free atom in the DFT code (1 atoms): 28 s on 8 vCPUs (AMD EPYC).", "r²SCAN+rVV10 single point of a clean slab, for its band edges, in the DFT code (48 atoms): 9 s on one H200.", "r²SCAN+rVV10 single points for the adatom's vibrations in the DFT code, 2 runs (49 atoms): 26 to 32 s each on one H100.", "rev-vdW-DF2 scan of a sheet's lattice constant in the DFT code (3 atoms): 25 s on 8 vCPUs (AMD EPYC).", "rev-vdW-DF2 relaxation of a clean slab, 2 runs (48 atoms): 17 to 152 s each on 16 vCPUs (AMD EPYC).", "rev-vdW-DF2 single point of a clean slab, with the search for lower states, in the DFT code (48 atoms): 123 s on 16 vCPUs (AMD EPYC).", "rev-vdW-DF2 states of a free atom in the DFT code (1 atoms): 23 s on 8 vCPUs (AMD EPYC).", "rev-vdW-DF2 points that settle a minimum, and its search for lower states, in the DFT code, 2 runs (49 atoms): 27 to 31 s each on one H100.", "rev-vdW-DF2 points that settle a saddle, and its search for lower states, in the DFT code (49 atoms): 31 s on one H100.", "PBEsol scan of a sheet's lattice constant in the DFT code (3 atoms): 18 s on 8 vCPUs (AMD EPYC).", "PBEsol relaxation of a clean slab, 2 runs (48 atoms): 10 to 121 s each on 16 vCPUs (AMD EPYC).", "PBEsol single point of a clean slab, with the search for lower states, in the DFT code (48 atoms): 105 s on 16 vCPUs (AMD EPYC).", "PBEsol states of a free atom in the DFT code (1 atoms): 9 s on 8 vCPUs (AMD EPYC).", "PBEsol points that settle a minimum, and its search for lower states, in the DFT code, 2 runs (49 atoms): 29 to 45 s each on one H100.", "PBEsol points that settle a saddle, and its search for lower states, in the DFT code (49 atoms): 45 s on one H100.", "HSE06+D3(BJ) single point of a clean slab, with the search for lower states, in the DFT code (48 atoms): 45 s on one H200.", "HSE06+D3(BJ) states of a free atom in the DFT code (1 atoms): 20 s on 8 vCPUs (AMD EPYC).", "HSE06+D3(BJ) single point of a clean slab, for its band edges, in the DFT code (48 atoms): 15 s on one H200.", "HSE06+D3(BJ) single points, with the search for lower states, in the DFT code (49 atoms): 139 s on one H100."]}